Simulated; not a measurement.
{"formula": "Rh2NiGe", "space_group": "Fm-3m", "property": "magnetic ground state among collinear orders", "method": {"name": "r²SCAN", "program": "dft", "known_error": "On metals of V to Ni other than oxides and halides in our tests, it told rightly whether a magnet has a net moment or is an antiferromagnet in 82 of 96, made strong magnets' net moments 14% too large on average, and gave moments to 13 of 22 that have no magnetic order. Its competing phases and elements may have used any of our builds. Put on one zero, their energies agreed within 0.13 meV per atom in nine of ten, but about one magnetic run in fifty ended in another state."}, "notes": ["The moments are spins alone, and a site's is that within a sphere whose radius is about 0.4 of its atom's shortest bond.", "Plain r²SCAN's moments in the antiferromagnetic metals that we tested were about right where the measured ones are large, but 1 to 2 μB too high where those are about 2 μB or less. Plain r²SCAN also gives moments, small or large, to many metals that have no magnetic order."], "caution": "Some of these results are doubtful; see the notes after them.", "structure": {"cell": {"a": 5.928}, "sites": [["Rh", "8c", 0.25, 0.25, 0.25], ["Ni", "4a", 0, 0, 0], ["Ge", "4b", 0.5, 0.5, 0.5]], "relaxed_in": "r²SCAN", "starting_structure": "a calculated one from the Alexandria database"}, "values": {"magnetic_order": "antiferromagnetic", "kind_of_order_is_decided_in_this_method": true, "net_moment_μB_per_formula_unit": 0.0, "site_moments_μB": {"Rh": [0.33, -0.33, 0.22, -0.22], "Ni": [0.96, -0.96]}, "list_of_orders": [{"order": "the ground state's order (spins opposed in 1/4 of the Ni–Ni pairs at 4.18 Å and half at 5.92 Å)", "energy_meV_per_magnetic_atom": -0.5}, {"order": "parallel spins", "energy_meV_per_magnetic_atom": 0}, {"order": "spins opposed in 2/3 of the Ni–Ni pairs at 4.18 Å and 1/3 at 5.92 Å", "energy_meV_per_magnetic_atom": 23}, {"order": "spins opposed in half of the Ni–Ni pairs at 4.18 Å and all at 5.92 Å", "energy_meV_per_magnetic_atom": 36}]}, "measured": ["Measured: saturation moment per atom 0.1425 μB (4.2 K, magnetization)."], "ground_state": {"method": "r²SCAN", "program": "dft", "energy_above_hull_meV_per_atom": 28}, "notes_on_the_results": {"notes": ["By their coarse meshes of k-points, the list's energies can be several meV off.", "Spins are opposed in 1/4 of the Ni–Ni pairs at 4.19 Å and in half at 5.93 Å. The spins form (111) layers 3.4 Å apart, two up and two down.", "This is the lowest state found from six collinear starts. The list's distances and energies, per Ni, are from rougher runs with fewer k-points, on the structure to which parallel spins first relaxed. With the two compared states relaxed and with the full k-points, this state lies 13.9 meV per Ni below parallel spins. The list leaves out further states, from +41 up.", "Parallel spins gain 11.4 meV per Ni by a distortion that changes the crystal's symmetry, to which an opposed order led, and the comparison allows for that.", "In its magnetic order, a distortion strains the crystal by up to 0.6% and shifts atoms by up to 0.06 Å, which is averaged out in the structure that is given."]}}